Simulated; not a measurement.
{"formula": "LaPd2Si2", "space_group": "I4/mmm", "property": "Raman spectrum", "method": {"name": "harmonic modes at Γ, from force constants by perturbation theory in r²SCAN", "program": "The DFT code, with our own scripts for the modes and their symmetries", "known_error": "In our tests on 8 metals, half of 23 measured Raman lines were met within 2.1%, but three were 13 to 15% off."}, "notes": ["Only a few kinds of bond are examined in naming a mode's motion, so it may also stretch others.", "The lines' areas aren't calculated.", "The k-points can move a metal's low modes far: in our tests a denser mesh raised one by half in one metal, and made a large imaginary one real in another."], "caution": "Some of these results are doubtful; see the notes after them.", "values": {"lines_allowed_by_symmetry": 4, "strongest_line_cm-1": null, "strongest_line_percent_of_area": null, "strongest_line_efficiency_1e-9_per_cm_per_sr": null, "total_efficiency_1e-9_per_cm_per_sr": null, "lines": [{"frequency_cm-1": 97, "symmetry": "Eg", "kinetic_energy_and_motion": "Pd 93%"}, {"frequency_cm-1": 107, "symmetry": "B1g", "kinetic_energy_and_motion": "Pd 100%"}, {"frequency_cm-1": 286, "symmetry": "Eg", "kinetic_energy_and_motion": "Si 93%; stretches Pd–Si"}, {"frequency_cm-1": 357, "symmetry": "A1g", "kinetic_energy_and_motion": "Si 100%; stretches Si–Si and Pd–Si"}], "optical_modes_by_where_symmetry_allows_them": {"Raman": "A1g + B1g + 2Eg", "infrared": "2A2u + 2Eu"}}, "structure": {"cell": {"a": 4.293, "c": 9.927}, "sites": [["La", "2a", 0, 0, 0], ["Pd", "4d", 0, 0.5, 0.25], ["Si", "4e", 0, 0, 0.3786]], "relaxed_in": "r²SCAN", "starting_structure": "a calculated one from the Materials Project"}, "ground_state": {"method": "r²SCAN", "program": "dft", "energy_above_hull_meV_per_atom": 0, "magnetic_order": "none"}, "notes_on_the_results": {"notes": ["In r²SCAN the crystal has no gap, so any laser would be in resonance.", "A separate calculation of its harmonic spectrum, by frozen waves, found no imaginary mode at its own wavevectors."]}, "run_times": {"this_property": ["r²SCAN DFPT Γ-point phonons with their ground state (5 atoms, 972 k-points): 94 s on 16 vCPUs (AMD EPYC)."]}}